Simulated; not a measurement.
{"formula": "Ta2VPt", "space_group": "P4_2/mmc", "property": "optical response and colour of a metal", "method": {"name": "r²SCAN", "program": "dft", "known_error": "In our tests on 21 metals, its reflectance near 633 nm missed the measured one by 4 percentage points in the median, but by 19 to 28 in copper, TiN and AuAl₂, and in an earlier test by 38 in VN."}, "notes": ["The spectrum is that of independent particles, without local fields or spin–orbit coupling. The free electrons' damping isn't calculated, but taken as 0.1 eV. The transitions between bands are smeared by 0.1 eV, and their lifetimes, which would smooth peaks and dips, are left out.", "A reflectance is a flat surface's at normal incidence, and the colour is that of its mirror reflection in daylight. They and ε are means over polarisations. The film is free-standing and has that mean ε, and the sunlight is AM1.5G. The sphere is far smaller than the wavelength, and a value for a range is a mean over photon energy.", "These are the figures of the magnetic order that is given, and can change much with that order. The plasma energy and colour can be far off if the moments are false.", "The lowest plasmon is taken as the first energy at which ε₁ rises through zero with an ε₂ under 2, or under 5 if that zero is sharp. The strongest peak of energy loss can lie far higher. Over 8 eV ε₁ often grazes zero, so the plasmon can be many eV wide, and another zero could have counted. Its energy hasn't been tested against measurement.", "The remaining notes are on the crystal's structure and ground state.", "r²SCAN can give a metal moments that are too large, or that the real one lacks, and can choose the wrong order."], "structure": {"cell": {"a": 5.102, "c": 5.028}, "sites": [["Ta", "4j", 0.2495, 0, 0], ["V", "2f", 0.5, 0.5, 0.25], ["Pt", "2c", 0, 0.5, 0]], "relaxed_in": "r²SCAN", "starting_structure": "a calculated one from the Open Quantum Materials Database"}, "values": {"unscreened_plasma_energy_of_free_electrons_eV": 2.79, "least_unscreened_plasma_energy_over_polarisations_eV": 2.33, "polarisation_of_plasmon_and_onset": "across c", "lowest_plasmon_eV": 16.9, "interband_onset_eV": null, "reflectance_percent": {"450 nm": 63, "550 nm": 62, "633 nm": 63, "650 nm": 63}, "permittivity_at_633_nm": {"ε1": -1.8, "ε2": 34}, "interband_ε2": {"0.5 eV": 101, "0.75 eV": 65, "1 eV": 57, "1.25 eV": 48, "1.5 eV": 39, "2 eV": 34, "3 eV": 17, "5 eV": 11}, "plasmonic_quality_−ε1/ε2_at_633_nm": 0.05, "colour_CIELAB": {"L*": 83, "a*": 1, "b*": 0, "C*": 1}, "sunlight_absorbed_by_an_opaque_piece_percent": 36, "daylight_through_a_10_nm_film_percent": 14, "width_of_hyperbolic_range_eV": 0.0, "absorption_of_a_small_sphere_in_water_um2_per_um3": {"400 to 700 nm": 11, "700 to 1350 nm": 3.2}, "mean_interband_ε2_from_800_to_2500_nm": 60}, "ground_state": {"method": "r²SCAN", "program": "dft", "energy_above_hull_meV_per_atom": 19, "magnetic_order": "antiferromagnetic"}, "notes_on_the_results": {"notes": ["The free electrons' plasma energy is 2.79 eV (3.0 across c and 2.3 along c). The plasmon is given for light polarised across c, where the crystal conducts best. That polarisation's ε₁ first rises through zero at 0.24 eV, but with an ε₂ of 166 that is too damped to count as a plasmon. The lowest zero that is sharp, or has little loss, is the plasmon at 16.90 eV.", "For light polarised across c, the ε₂ of the transitions between bands is already over 1 at 0.3 eV, the lowest energy that is looked at, so no onset is given. A clear window, in which it stays under 1 just above the plasmon, is looked for only where the plasmon lies under 5 eV.", "At 633 nm, by axis, ε is −3.5 + 35i across c and 1.7 + 34i along c. Depending on the polarisation, it reflects 64% across c and 61% along c, a contrast of 3 points.", "The absorption of a small sphere of it in water has no strong, clear peak between 0.5 and 5 eV, but rises to 47 μm² per μm³ by 5 eV. The sphere's plasmon needs ε₁ near −3.5 and a small ε₂.", "From 1.71 eV to 2.10 eV, ε₁ is negative for one polarisation and positive for another, and that is the widest of several such stretches. But to count as hyperbolic it has to be larger in size than ε₂ in both, and no such range is 0.05 eV wide. Within that stretch it comes nearest at 1.89 eV, where ε is −3.5 + 36i across c and 3.5 + 36i along c."]}, "run_times": {"this_property": ["r²SCAN single point with independent-particle optics (8 atoms, 686 k-points, 138 bands, k·p interpolation between the k-points, spin-polarised): 9.2 min on 4 vCPUs (Intel Xeon)."]}}